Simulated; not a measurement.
{"material": "amorphous Be₀.₈Sr₀.₂O₁ on 4H-SiC", "family": "amorphous insulators on GaN and silicon carbide", "design": {"channel": "4H-SiC", "host": "Be", "guest": "Sr", "share": 0.2, "nitrogen": 0}, "what": "one periodic stack of amorphous Be₀.₈Sr₀.₂O₁ and 4H-SiC(0001), with two interfaces", "formula": "Be52Sr13C120H24O77Si120", "method": "Quenched from the melt with the learned potential PET-MAD, and partly relaxed in r²SCAN with the channel's inner planes held. The barriers use this stack's line-up, HSE06 edges for the channel, and dielectric-dependent PBE0 edges for the vibrating glass. The channel is two mirrored halves, whose backs are capped with hydrogen and face each other across a gap.", "check_against_measurements": {"summary": "Barriers for holes were compared with 18 photoemission values from three groups, mostly of simple oxides on GaN. A change of insulator within one group's values was 0.63 eV off, against 1.03 eV for predicting no change, but among the metal oxides alone it was hardly better than predicting no change. Barriers for electrons failed the same check (1.6 eV off, no better than no change), and oxynitrides, the interface's own dipole and the other properties are unchecked.", "properties": {"barrier for holes": {"bar": "missed, with an error in a change of 0.63 eV, where 0.5 was allowed and predicting no change gives 1.03", "least_change_taken_as_resolved": "0.65 eV"}}, "failed": {"barrier for electrons": "an error in a change of 1.63 eV, against a bar of 0.50 and 1.60 for predicting no change"}}, "known_limit": "Against 12 measured cases on GaN and SiC, ten of this method's conduction edges were within about 0.8 eV, as often high as low. MgO's was about 3 eV too low, and that of an oxide of Al and Ti 1.5 eV too high. So a change in the barrier for electrons between insulators was no better than predicting none.", "caveats": ["By our own rule, a cell is partly crystallised if its cations' strongest Bragg peak is over half a perfect crystal's. Glassy ones have 0.15 to 0.4 of it, and some lie between.", "The hybrid's gaps of these glasses can miss those of real films by about 2 eV either way. Silica's is 9.9 eV against a measured 8.9 (Afanas'ev and Stesmans, 2000), and MgO's barriers on GaN are 2.3 eV for holes and 0.1 for electrons, against a measured 1.2 and 2.8 (Supardan and colleagues, 2019)."], "quench_ps": 13.8, "partly_crystallised": false, "strongest_bragg_peak_of_the_cations": 0.157, "barriers_ev": {"electrons": 0.715, "holes": 3.331}, "r2scan_gap_at_one_k_point_ev": 2.697, "largest_force_left_ev_angstrom": 0.128, "structure_from_learned_potential": {"lattice_angstrom": [[9.228, 5.328, 0.0], [-9.228, 5.328, 0.0], [0.0, 0.0, 45.438]], "sites_fractional": [["Si", 0.0047, 0.5053, 0.6026], ["Si", 0.1683, 0.8339, 0.6029], ["Si", 0.0043, 0.9997, 0.6046], ["Si", 0.1707, 0.3418, 0.6035], ["Si", 0.3429, 0.673, 0.604], ["Si", 0.3344, 0.1666, 0.6027], ["Si", 0.5071, 0.503, 0.6038], ["Si", 0.6698, 0.8349, 0.6032], ["Si", 0.503, 0.9992, 0.6014], ["Si", 0.6627, 0.3315, 0.6034], ["Si", 0.8344, 0.6652, 0.602], ["Si", 0.8397, 0.1734, 0.607], ["C", 0.1726, 0.6701, 0.5897], ["C", 0.3345, 0.0, 0.5891], ["C", 0.1679, 0.1701, 0.5905], ["C", 0.3395, 0.5042, 0.5901], ["C", 0.5048, 0.835, 0.5879], ["C", 0.4995, 0.3334, 0.5889], ["C", 0.67, 0.669, 0.5888], ["C", 0.8385, 0.0043, 0.5915], ["C", 0.6706, 0.1689, 0.5905], ["C", 0.8338, 0.4975, 0.5894], ["C", 0.0019, 0.8336, 0.5892], ["C", 0.0027, 0.3373, 0.5898], ["Si", 0.168, 0.6674, 0.5479], ["Si", 0.3333, 0.9998, 0.5476], ["Si", 0.1665, 0.1674, 0.5482], ["Si", 0.3346, 0.5009, 0.5482], ["Si", 0.5006, 0.8331, 0.5473], ["Si", 0.4997, 0.3333, 0.5477], ["Si", 0.6668, 0.6671, 0.5476], ["Si", 0.8344, 0.0012, 0.5488], ["Si", 0.6681, 0.1674, 0.5483], ["Si", 0.8331, 0.499, 0.5477], ["Si", 0.0, 0.8335, 0.5477], ["Si", 0.9999, 0.3335, 0.5481], ["C", 0.1667, 0.5, 0.534], ["C", 0.3333, 0.8333, 0.534], ["C", 0.1667, 1.0, 0.534], ["C", 0.3333, 0.3333, 0.534], ["C", 0.5, 0.6667, 0.534], ["C", 0.5, 0.1667, 0.534], ["C", 0.6667, 0.5, 0.534], ["C", 0.8333, 0.8333, 0.534], ["C", 0.6667, 1.0, 0.534], ["C", 0.8333, 0.3333, 0.534], ["C", 0.0, 0.6667, 0.534], ["C", 0.0, 0.1667, 0.534], ["Si", 0.1667, 0.5, 0.4923], ["Si", 0.3333, 0.8333, 0.4923], ["Si", 0.1667, 1.0, 0.4923], ["Si", 0.3333, 0.3333, 0.4923], ["Si", 0.5, 0.6667, 0.4923], ["Si", 0.5, 0.1667, 0.4923], ["Si", 0.6667, 0.5, 0.4923], ["Si", 0.8333, 0.8333, 0.4923], ["Si", 0.6667, 1.0, 0.4923], ["Si", 0.8333, 0.3333, 0.4923], ["Si", 0.0, 0.6667, 0.4923], ["Si", 0.0, 0.1667, 0.4923], ["C", 0.1667, 0.6667, 0.4784], ["C", 0.3333, 0.0, 0.4784], ["C", 0.1667, 0.1667, 0.4784], ["C", 0.3333, 0.5, 0.4784], ["C", 0.5, 0.8333, 0.4784], ["C", 0.5, 0.3333, 0.4784], ["C", 0.6667, 0.6667, 0.4784], ["C", 0.8333, 0.0, 0.4784], ["C", 0.6667, 0.1667, 0.4784], ["C", 0.8333, 0.5, 0.4784], ["C", 0.0, 0.8333, 0.4784], ["C", 0.0, 0.3333, 0.4784], ["Si", 0.1667, 0.6667, 0.4369], ["Si", 0.3333, 0.0, 0.4369], ["Si", 0.1667, 0.1667, 0.4369], ["Si", 0.3333, 0.5, 0.4369], ["Si", 0.5, 0.8333, 0.4369], ["Si", 0.5, 0.3333, 0.4369], ["Si", 0.6667, 0.6667, 0.4369], ["Si", 0.8333, 0.0, 0.4369], ["Si", 0.6667, 0.1667, 0.4369], ["Si", 0.8333, 0.5, 0.4369], ["Si", 0.0, 0.8333, 0.4369], ["Si", 0.0, 0.3333, 0.4369], ["C", 1.0, 0.5, 0.4231], ["C", 0.1667, 0.8333, 0.4231], ["C", 0.0, 0.0, 0.4231], ["C", 0.1667, 0.3333, 0.4231], ["C", 0.3333, 0.6667, 0.4231], ["C", 0.3333, 0.1667, 0.4231], ["C", 0.5, 0.5, 0.4231], ["C", 0.6667, 0.8333, 0.4231], ["C", 0.5, 1.0, 0.4231], ["C", 0.6667, 0.3333, 0.4231], ["C", 0.8333, 0.6667, 0.4231], ["C", 0.8333, 0.1667, 0.4231], ["Si", 1.0, 0.5, 0.3815], ["Si", 0.1667, 0.8333, 0.3815], ["Si", 0.0, 0.0, 0.3815], ["Si", 0.1667, 0.3333, 0.3815], ["Si", 0.3333, 0.6667, 0.3815], ["Si", 0.3333, 0.1667, 0.3815], ["Si", 0.5, 0.5, 0.3815], ["Si", 0.6667, 0.8333, 0.3815], ["Si", 0.5, 1.0, 0.3815], ["Si", 0.6667, 0.3333, 0.3815], ["Si", 0.8333, 0.6667, 0.3815], ["Si", 0.8333, 0.1667, 0.3815], ["C", 0.1667, 0.6667, 0.3676], ["C", 0.3333, 0.0, 0.3676], ["C", 0.1667, 0.1667, 0.3676], ["C", 0.3333, 0.5, 0.3676], ["C", 0.5, 0.8333, 0.3676], ["C", 0.5, 0.3333, 0.3676], ["C", 0.6667, 0.6667, 0.3676], ["C", 0.8333, 0.0, 0.3676], ["C", 0.6667, 0.1667, 0.3676], ["C", 0.8333, 0.5, 0.3676], ["C", 0.0, 0.8333, 0.3676], ["C", 0.0, 0.3333, 0.3676], ["H", 0.1667, 0.6667, 0.344], ["H", 0.3333, 0.0, 0.344], ["H", 0.1667, 0.1667, 0.344], ["H", 0.3333, 0.5, 0.344], ["H", 0.5, 0.8333, 0.344], ["H", 0.5, 0.3333, 0.344], ["H", 0.6667, 0.6667, 0.344], ["H", 0.8333, 0.0, 0.344], ["H", 0.6667, 0.1667, 0.344], ["H", 0.8333, 0.5, 0.344], ["H", 0.0, 0.8333, 0.344], ["H", 0.0, 0.3333, 0.344], ["Si", 0.0033, 0.5047, 0.9986], ["Si", 0.1722, 0.8363, 0.9979], ["Si", 0.0039, 0.0038, 0.0003], ["Si", 0.1629, 0.3354, 0.9996], ["Si", 0.3319, 0.6685, 0.001], ["Si", 0.3311, 0.177, 0.0017], ["Si", 0.4971, 0.5047, 0.0028], ["Si", 0.6642, 0.833, 0.9981], ["Si", 0.499, 0.0082, 0.9995], ["Si", 0.6613, 0.3406, 0.9993], ["Si", 0.8336, 0.6679, 0.9987], ["Si", 0.8273, 0.167, 0.9993], ["C", 0.167, 0.6701, 0.0139], ["C", 0.3316, 0.0055, 0.0129], ["C", 0.1641, 0.1712, 0.0154], ["C", 0.329, 0.5019, 0.0149], ["C", 0.5003, 0.8385, 0.0128], ["C", 0.4992, 0.3385, 0.0153], ["C", 0.6683, 0.6706, 0.0137], ["C", 0.8317, 0.9998, 0.0124], ["C", 0.6637, 0.1729, 0.0136], ["C", 0.8339, 0.5017, 0.0127], ["C", 0.002, 0.8337, 0.0124], ["C", 0.9966, 0.3351, 0.0128], ["Si", 0.1664, 0.6673, 0.0553], ["Si", 0.3327, 0.0004, 0.055], ["Si", 0.1661, 0.1676, 0.056], ["Si", 0.332, 0.4999, 0.0559], ["Si", 0.5006, 0.8346, 0.0549], ["Si", 0.5002, 0.334, 0.0561], ["Si", 0.6677, 0.668, 0.0553], ["Si", 0.8327, 0.9995, 0.0547], ["Si", 0.6661, 0.1681, 0.0551], ["Si", 0.8336, 0.5, 0.0548], ["Si", 0.0006, 0.833, 0.0547], ["Si", 0.9994, 0.3337, 0.0548], ["C", 0.1667, 0.5, 0.0691], ["C", 0.3333, 0.8333, 0.0691], ["C", 0.1667, 1.0, 0.0691], ["C", 0.3333, 0.3333, 0.0691], ["C", 0.5, 0.6667, 0.0691], ["C", 0.5, 0.1667, 0.0691], ["C", 0.6667, 0.5, 0.0691], ["C", 0.8333, 0.8333, 0.0691], ["C", 0.6667, 1.0, 0.0691], ["C", 0.8333, 0.3333, 0.0691], ["C", 0.0, 0.6667, 0.0691], ["C", 0.0, 0.1667, 0.0691], ["Si", 0.1667, 0.5, 0.1108], ["Si", 0.3333, 0.8333, 0.1108], ["Si", 0.1667, 1.0, 0.1108], ["Si", 0.3333, 0.3333, 0.1108], ["Si", 0.5, 0.6667, 0.1108], ["Si", 0.5, 0.1667, 0.1108], ["Si", 0.6667, 0.5, 0.1108], ["Si", 0.8333, 0.8333, 0.1108], ["Si", 0.6667, 1.0, 0.1108], ["Si", 0.8333, 0.3333, 0.1108], ["Si", 0.0, 0.6667, 0.1108], ["Si", 0.0, 0.1667, 0.1108], ["C", 0.1667, 0.6667, 0.1247], ["C", 0.3333, 0.0, 0.1247], ["C", 0.1667, 0.1667, 0.1247], ["C", 0.3333, 0.5, 0.1247], ["C", 0.5, 0.8333, 0.1247], ["C", 0.5, 0.3333, 0.1247], ["C", 0.6667, 0.6667, 0.1247], ["C", 0.8333, 0.0, 0.1247], ["C", 0.6667, 0.1667, 0.1247], ["C", 0.8333, 0.5, 0.1247], ["C", 0.0, 0.8333, 0.1247], ["C", 0.0, 0.3333, 0.1247], ["Si", 0.1667, 0.6667, 0.1662], ["Si", 0.3333, 0.0, 0.1662], ["Si", 0.1667, 0.1667, 0.1662], ["Si", 0.3333, 0.5, 0.1662], ["Si", 0.5, 0.8333, 0.1662], ["Si", 0.5, 0.3333, 0.1662], ["Si", 0.6667, 0.6667, 0.1662], ["Si", 0.8333, 0.0, 0.1662], ["Si", 0.6667, 0.1667, 0.1662], ["Si", 0.8333, 0.5, 0.1662], ["Si", 0.0, 0.8333, 0.1662], ["Si", 0.0, 0.3333, 0.1662], ["C", 1.0, 0.5, 0.18], ["C", 0.1667, 0.8333, 0.18], ["C", 0.0, 0.0, 0.18], ["C", 0.1667, 0.3333, 0.18], ["C", 0.3333, 0.6667, 0.18], ["C", 0.3333, 0.1667, 0.18], ["C", 0.5, 0.5, 0.18], ["C", 0.6667, 0.8333, 0.18], ["C", 0.5, 1.0, 0.18], ["C", 0.6667, 0.3333, 0.18], ["C", 0.8333, 0.6667, 0.18], ["C", 0.8333, 0.1667, 0.18], ["Si", 1.0, 0.5, 0.2216], ["Si", 0.1667, 0.8333, 0.2216], ["Si", 0.0, 0.0, 0.2216], ["Si", 0.1667, 0.3333, 0.2216], ["Si", 0.3333, 0.6667, 0.2216], ["Si", 0.3333, 0.1667, 0.2216], ["Si", 0.5, 0.5, 0.2216], ["Si", 0.6667, 0.8333, 0.2216], ["Si", 0.5, 1.0, 0.2216], ["Si", 0.6667, 0.3333, 0.2216], ["Si", 0.8333, 0.6667, 0.2216], ["Si", 0.8333, 0.1667, 0.2216], ["C", 0.1667, 0.6667, 0.2355], ["C", 0.3333, 0.0, 0.2355], ["C", 0.1667, 0.1667, 0.2355], ["C", 0.3333, 0.5, 0.2355], ["C", 0.5, 0.8333, 0.2355], ["C", 0.5, 0.3333, 0.2355], ["C", 0.6667, 0.6667, 0.2355], ["C", 0.8333, 0.0, 0.2355], ["C", 0.6667, 0.1667, 0.2355], ["C", 0.8333, 0.5, 0.2355], ["C", 0.0, 0.8333, 0.2355], ["C", 0.0, 0.3333, 0.2355], ["H", 0.1667, 0.6667, 0.2591], ["H", 0.3333, 0.0, 0.2591], ["H", 0.1667, 0.1667, 0.2591], ["H", 0.3333, 0.5, 0.2591], ["H", 0.5, 0.8333, 0.2591], ["H", 0.5, 0.3333, 0.2591], ["H", 0.6667, 0.6667, 0.2591], ["H", 0.8333, 0.0, 0.2591], ["H", 0.6667, 0.1667, 0.2591], ["H", 0.8333, 0.5, 0.2591], ["H", 0.0, 0.8333, 0.2591], ["H", 0.0, 0.3333, 0.2591], ["Be", 0.4731, 0.7749, 0.8534], ["Be", 0.7622, 0.2113, 0.759], ["O", 0.3967, 0.8813, 0.9146], ["O", 0.3301, 0.212, 0.9665], ["Be", 0.37, 0.9743, 0.938], ["O", 0.0353, 0.0184, 0.9653], ["Be", 0.8291, 0.2241, 0.904], ["O", 0.3313, 0.4498, 0.81], ["O", 0.437, 0.3673, 0.9184], ["Be", 0.3488, 0.1143, 0.6982], ["O", 0.0308, 0.5291, 0.9627], ["Be", 0.706, 0.0821, 0.8547], ["O", 0.278, 0.8534, 0.7704], ["O", 0.0489, 0.2596, 0.8178], ["O", 0.0846, 0.4279, 0.6887], ["O", 0.6397, 0.3356, 0.6397], ["Be", 0.65, 0.9884, 0.7184], ["O", 0.5929, 0.4851, 0.8234], ["O", 0.4693, 0.0596, 0.8703], ["Be", 0.405, 0.9693, 0.7499], ["O", 0.152, 0.6347, 0.9151], ["Be", 0.4036, 0.333, 0.7219], ["O", 0.8389, 0.1152, 0.7738], ["O", 0.5307, 0.5045, 0.6395], ["Sr", 0.0543, 0.1935, 0.8715], ["Be", 0.4644, 0.2421, 0.661], ["Be", 0.6564, 0.7545, 0.7367], ["Be", 0.3073, 0.8821, 0.8047], ["O", 0.2974, 0.3667, 0.7356], ["Be", 0.4768, 0.5364, 0.8234], ["O", 0.3419, 0.0848, 0.9191], ["O", 0.1709, 0.3682, 0.6395], ["Be", 0.6845, 0.6433, 0.8344], ["Be", 0.0031, 0.4448, 0.7601], ["O", 0.6473, 0.108, 0.8244], ["Be", 0.9864, 0.2297, 0.7863], ["O", 0.562, 0.3766, 0.7357], ["Be", 0.1739, 0.9893, 0.6536], ["O", 0.2939, 0.1777, 0.8728], ["Sr", 0.3018, 0.212, 0.8218], ["O", 0.0801, 0.9585, 0.8305], ["Be", 0.8605, 0.0793, 0.7388], ["O", 0.7833, 0.8579, 0.9057], ["O", 0.1839, 0.8768, 0.8808], ["O", 0.249, 0.448, 0.903], ["O", 0.0601, 0.6692, 0.6905], ["Sr", 0.6709, 0.8981, 0.8007], ["Be", 0.6776, 0.5, 0.6509], ["O", 0.8376, 0.4804, 0.9186], ["O", 0.7524, 0.9156, 0.7253], ["Be", 0.4722, 0.6493, 0.9531], ["Be", 0.1255, 0.3278, 0.9272], ["Be", 0.1361, 0.5957, 0.7067], ["O", 0.4843, 0.5078, 0.9669], ["Be", 0.5294, 0.9871, 0.8951], ["Be", 0.1897, 0.6704, 0.95], ["O", 0.3267, 0.1479, 0.6388], ["Sr", 0.809, 0.3395, 0.6825], ["Be", 0.1611, 0.1714, 0.9536], ["Be", 0.0747, 0.684, 0.6582], ["O", 0.3901, 0.2909, 0.689], ["Be", 0.2371, 0.6895, 0.8364], ["O", 0.6043, 0.634, 0.713], ["Be", 0.5204, 0.2192, 0.7443], ["O", 0.3713, 0.0903, 0.7342], ["O", 0.7663, 0.1573, 0.7246], ["O", 0.5054, 0.9783, 0.6369], ["O", 0.3305, 0.6598, 0.9645], ["Be", 0.6587, 0.0964, 0.9481], ["Sr", 0.5982, 0.2976, 0.8979], ["O", 0.6056, 0.9232, 0.8709], ["O", 0.6428, 0.366, 0.9631], ["Sr", 0.7321, 0.5533, 0.7752], ["O", 0.98, 0.328, 0.9171], ["O", 0.3998, 0.0554, 0.812], ["Be", 0.1376, 0.2868, 0.7416], ["O", 0.0938, 0.5929, 0.7464], ["O", 0.6563, 0.8309, 0.6392], ["O", 0.4139, 0.8349, 0.8248], ["O", 0.6356, 0.8025, 0.9621], ["O", 0.5597, 0.6875, 0.8399], ["O", 0.999, 0.7549, 0.7763], ["O", 0.3096, 0.6666, 0.7094], ["Be", 0.0165, 0.795, 0.8096], ["Sr", 0.3413, 0.5946, 0.7597], ["Be", 0.7817, 0.5053, 0.9476], ["O", 0.1575, 0.8342, 0.6397], ["O", 0.0233, 0.9918, 0.6408], ["Be", 0.6267, 0.5018, 0.7099], ["O", 0.1561, 0.3195, 0.9636], ["O", 0.1443, 0.1825, 0.9196], ["O", 0.8343, 0.6567, 0.9625], ["O", 0.8254, 0.2181, 0.8695], ["O", 0.8566, 0.1954, 0.6425], ["O", 0.1844, 0.0135, 0.6876], ["O", 0.5002, 0.912, 0.7369], ["Be", 0.4744, 0.0121, 0.8384], ["Be", 0.9823, 0.4786, 0.9262], ["Be", 0.4615, 0.3599, 0.9524], ["O", 0.8503, 0.3763, 0.7729], ["O", 0.8226, 0.6437, 0.6375], ["Be", 0.6588, 0.7806, 0.9271], ["O", 0.8415, 0.966, 0.8501], ["Sr", 0.8004, 0.7832, 0.6754], ["O", 0.0859, 0.3587, 0.765], ["Sr", 0.8897, 0.3809, 0.8275], ["Be", 0.919, 0.8948, 0.8373], ["O", 0.6206, 0.7064, 0.7686], ["Sr", 0.3772, 0.5251, 0.6782], ["Be", 0.1485, 0.8826, 0.8491], ["O", 0.7991, 0.1522, 0.9645], ["O", 0.1443, 0.5384, 0.8225], ["O", 0.1568, 0.7832, 0.8252], ["Sr", 0.1028, 0.9511, 0.7367], ["Be", 0.4065, 0.4919, 0.9116], ["Sr", 0.0701, 0.1801, 0.6775], ["O", 0.0246, 0.5265, 0.6394], ["Be", 0.74, 0.8978, 0.8772], ["Be", 0.5118, 0.0197, 0.6687], ["Be", 0.2977, 0.2059, 0.9082], ["Be", 0.1191, 0.7217, 0.7652], ["Be", 0.428, 0.8171, 0.7092], ["O", 0.3676, 0.6915, 0.6399], ["O", 0.5084, 0.6508, 0.9195], ["Sr", 0.0061, 0.8529, 0.9259], ["Be", 0.5176, 0.8377, 0.6498], ["O", 0.3067, 0.6937, 0.8695], ["O", 0.6678, 0.1198, 0.9148], ["O", 0.59, 0.1639, 0.7675], ["O", 0.7132, 0.506, 0.6844], ["O", 0.4913, 0.1353, 0.6814], ["Be", 0.1783, 0.4211, 0.815], ["O", 0.0272, 0.1319, 0.7317], ["O", 0.8463, 0.7348, 0.8261], ["O", 0.1992, 0.829, 0.9615], ["Be", 0.2392, 0.5808, 0.8958], ["Be", 0.5557, 0.1236, 0.7994], ["Be", 0.0895, 0.4397, 0.6554], ["O", 0.5036, 0.027, 0.9632], ["Be", 0.3209, 0.0461, 0.8847], ["Be", 0.2604, 0.788, 0.8949], ["O", 0.5406, 0.9053, 0.6845]]}, "structure_after_r2scan": {"lattice_angstrom": [[9.228, 5.328, 0.0], [-9.228, 5.328, 0.0], [0.0, 0.0, 45.438]], "sites_fractional": [["Si", 0.0042, 0.5053, 0.6022], ["Si", 0.1677, 0.8322, 0.6027], ["Si", 0.005, 0.9993, 0.6047], ["Si", 0.1681, 0.337, 0.6031], ["Si", 0.3403, 0.6713, 0.603], ["Si", 0.3349, 0.1669, 0.6032], ["Si", 0.5092, 0.5049, 0.6041], ["Si", 0.6693, 0.8361, 0.6024], ["Si", 0.5032, 0.999, 0.6017], ["Si", 0.6634, 0.3316, 0.6038], ["Si", 0.8354, 0.6657, 0.6019], ["Si", 0.842, 0.178, 0.6062], ["C", 0.1715, 0.6694, 0.5892], ["C", 0.3352, 0.0002, 0.5896], ["C", 0.1685, 0.1683, 0.5903], ["C", 0.3386, 0.5021, 0.5906], ["C", 0.5037, 0.8351, 0.5876], ["C", 0.5002, 0.3339, 0.5895], ["C", 0.671, 0.6704, 0.5887], ["C", 0.8393, 0.0061, 0.5919], ["C", 0.6704, 0.1687, 0.5907], ["C", 0.8332, 0.4973, 0.5892], ["C", 0.0022, 0.8337, 0.5891], ["C", 0.0035, 0.3381, 0.5889], ["Si", 0.1677, 0.6672, 0.5476], ["Si", 0.3334, 0.9997, 0.5477], ["Si", 0.1667, 0.1669, 0.5482], ["Si", 0.3346, 0.5003, 0.5483], ["Si", 0.5004, 0.8332, 0.547], ["Si", 0.4997, 0.3334, 0.5479], ["Si", 0.667, 0.6672, 0.5476], ["Si", 0.8349, 0.0017, 0.5488], ["Si", 0.668, 0.1674, 0.5483], ["Si", 0.8328, 0.4987, 0.5477], ["Si", 0.0, 0.8335, 0.5477], ["Si", 0.0001, 0.3338, 0.5477], ["C", 0.1667, 0.5, 0.534], ["C", 0.3333, 0.8333, 0.534], ["C", 0.1667, 1.0, 0.534], ["C", 0.3333, 0.3333, 0.534], ["C", 0.5, 0.6667, 0.534], ["C", 0.5, 0.1667, 0.534], ["C", 0.6667, 0.5, 0.534], ["C", 0.8333, 0.8333, 0.534], ["C", 0.6667, 1.0, 0.534], ["C", 0.8333, 0.3333, 0.534], ["C", 0.0, 0.6667, 0.534], ["C", 0.0, 0.1667, 0.534], ["Si", 0.1667, 0.5, 0.4923], ["Si", 0.3333, 0.8333, 0.4923], ["Si", 0.1667, 1.0, 0.4923], ["Si", 0.3333, 0.3333, 0.4923], ["Si", 0.5, 0.6667, 0.4923], ["Si", 0.5, 0.1667, 0.4923], ["Si", 0.6667, 0.5, 0.4923], ["Si", 0.8333, 0.8333, 0.4923], ["Si", 0.6667, 1.0, 0.4923], ["Si", 0.8333, 0.3333, 0.4923], ["Si", 0.0, 0.6667, 0.4923], ["Si", 0.0, 0.1667, 0.4923], ["C", 0.1667, 0.6667, 0.4784], ["C", 0.3333, 0.0, 0.4784], ["C", 0.1667, 0.1667, 0.4784], ["C", 0.3333, 0.5, 0.4784], ["C", 0.5, 0.8333, 0.4784], ["C", 0.5, 0.3333, 0.4784], ["C", 0.6667, 0.6667, 0.4784], ["C", 0.8333, 0.0, 0.4784], ["C", 0.6667, 0.1667, 0.4784], ["C", 0.8333, 0.5, 0.4784], ["C", 0.0, 0.8333, 0.4784], ["C", 0.0, 0.3333, 0.4784], ["Si", 0.1667, 0.6667, 0.4369], ["Si", 0.3333, 0.0, 0.4369], ["Si", 0.1667, 0.1667, 0.4369], ["Si", 0.3333, 0.5, 0.4369], ["Si", 0.5, 0.8333, 0.4369], ["Si", 0.5, 0.3333, 0.4369], ["Si", 0.6667, 0.6667, 0.4369], ["Si", 0.8333, 0.0, 0.4369], ["Si", 0.6667, 0.1667, 0.4369], ["Si", 0.8333, 0.5, 0.4369], ["Si", 0.0, 0.8333, 0.4369], ["Si", 0.0, 0.3333, 0.4369], ["C", 1.0, 0.5, 0.4231], ["C", 0.1667, 0.8333, 0.4231], ["C", 0.0, 0.0, 0.4231], ["C", 0.1667, 0.3333, 0.4231], ["C", 0.3333, 0.6667, 0.4231], ["C", 0.3333, 0.1667, 0.4231], ["C", 0.5, 0.5, 0.4231], ["C", 0.6667, 0.8333, 0.4231], ["C", 0.5, 1.0, 0.4231], ["C", 0.6667, 0.3333, 0.4231], ["C", 0.8333, 0.6667, 0.4231], ["C", 0.8333, 0.1667, 0.4231], ["Si", 1.0, 0.5, 0.3815], ["Si", 0.1667, 0.8333, 0.3815], ["Si", 0.0, 0.0, 0.3815], ["Si", 0.1667, 0.3333, 0.3815], ["Si", 0.3333, 0.6667, 0.3815], ["Si", 0.3333, 0.1667, 0.3815], ["Si", 0.5, 0.5, 0.3815], ["Si", 0.6667, 0.8333, 0.3815], ["Si", 0.5, 1.0, 0.3815], ["Si", 0.6667, 0.3333, 0.3815], ["Si", 0.8333, 0.6667, 0.3815], ["Si", 0.8333, 0.1667, 0.3815], ["C", 0.1667, 0.6667, 0.3676], ["C", 0.3333, 0.0, 0.3676], ["C", 0.1667, 0.1667, 0.3676], ["C", 0.3333, 0.5, 0.3676], ["C", 0.5, 0.8333, 0.3676], ["C", 0.5, 0.3333, 0.3676], ["C", 0.6667, 0.6667, 0.3676], ["C", 0.8333, 0.0, 0.3676], ["C", 0.6667, 0.1667, 0.3676], ["C", 0.8333, 0.5, 0.3676], ["C", 0.0, 0.8333, 0.3676], ["C", 0.0, 0.3333, 0.3676], ["H", 0.1667, 0.6667, 0.344], ["H", 0.3333, 0.0, 0.344], ["H", 0.1667, 0.1667, 0.344], ["H", 0.3333, 0.5, 0.344], ["H", 0.5, 0.8333, 0.344], ["H", 0.5, 0.3333, 0.344], ["H", 0.6667, 0.6667, 0.344], ["H", 0.8333, 0.0, 0.344], ["H", 0.6667, 0.1667, 0.344], ["H", 0.8333, 0.5, 0.344], ["H", 0.0, 0.8333, 0.344], ["H", 0.0, 0.3333, 0.344], ["Si", 1.0, 0.4978, 0.9991], ["Si", 0.1698, 0.8301, 0.9982], ["Si", 0.0013, 0.9979, 0.0005], ["Si", 0.1599, 0.3285, 0.9995], ["Si", 0.3298, 0.6625, 0.001], ["Si", 0.3289, 0.1702, 0.0018], ["Si", 0.4943, 0.4984, 0.0025], ["Si", 0.6616, 0.8272, 0.9981], ["Si", 0.4968, 0.0018, 0.9997], ["Si", 0.6584, 0.3344, 0.9997], ["Si", 0.8307, 0.662, 0.9986], ["Si", 0.8252, 0.1619, 0.9992], ["C", 0.1648, 0.6646, 0.0139], ["C", 0.3299, 0.0001, 0.0129], ["C", 0.1623, 0.1658, 0.0154], ["C", 0.3269, 0.4964, 0.0147], ["C", 0.4981, 0.8333, 0.0128], ["C", 0.4965, 0.3332, 0.0154], ["C", 0.6658, 0.6651, 0.0135], ["C", 0.8298, 0.9952, 0.0122], ["C", 0.6616, 0.1678, 0.0136], ["C", 0.8314, 0.4967, 0.0127], ["C", 0.9995, 0.8282, 0.0123], ["C", 0.9945, 0.3296, 0.0128], ["Si", 0.1662, 0.6663, 0.0553], ["Si", 0.3324, 0.9996, 0.055], ["Si", 0.1658, 0.1669, 0.0559], ["Si", 0.3314, 0.4988, 0.0558], ["Si", 0.5001, 0.8336, 0.0549], ["Si", 0.4996, 0.3332, 0.0561], ["Si", 0.6672, 0.667, 0.0552], ["Si", 0.8323, 0.9986, 0.0546], ["Si", 0.6658, 0.1673, 0.0551], ["Si", 0.833, 0.499, 0.0548], ["Si", 0.0001, 0.8319, 0.0547], ["Si", 0.9989, 0.3325, 0.0548], ["C", 0.1667, 0.5, 0.0691], ["C", 0.3333, 0.8333, 0.0691], ["C", 0.1667, 1.0, 0.0691], ["C", 0.3333, 0.3333, 0.0691], ["C", 0.5, 0.6667, 0.0691], ["C", 0.5, 0.1667, 0.0691], ["C", 0.6667, 0.5, 0.0691], ["C", 0.8333, 0.8333, 0.0691], ["C", 0.6667, 1.0, 0.0691], ["C", 0.8333, 0.3333, 0.0691], ["C", 0.0, 0.6667, 0.0691], ["C", 0.0, 0.1667, 0.0691], ["Si", 0.1667, 0.5, 0.1108], ["Si", 0.3333, 0.8333, 0.1108], ["Si", 0.1667, 1.0, 0.1108], ["Si", 0.3333, 0.3333, 0.1108], ["Si", 0.5, 0.6667, 0.1108], ["Si", 0.5, 0.1667, 0.1108], ["Si", 0.6667, 0.5, 0.1108], ["Si", 0.8333, 0.8333, 0.1108], ["Si", 0.6667, 1.0, 0.1108], ["Si", 0.8333, 0.3333, 0.1108], ["Si", 0.0, 0.6667, 0.1108], ["Si", 0.0, 0.1667, 0.1108], ["C", 0.1667, 0.6667, 0.1247], ["C", 0.3333, 0.0, 0.1247], ["C", 0.1667, 0.1667, 0.1247], ["C", 0.3333, 0.5, 0.1247], ["C", 0.5, 0.8333, 0.1247], ["C", 0.5, 0.3333, 0.1247], ["C", 0.6667, 0.6667, 0.1247], ["C", 0.8333, 0.0, 0.1247], ["C", 0.6667, 0.1667, 0.1247], ["C", 0.8333, 0.5, 0.1247], ["C", 0.0, 0.8333, 0.1247], ["C", 0.0, 0.3333, 0.1247], ["Si", 0.1667, 0.6667, 0.1662], ["Si", 0.3333, 0.0, 0.1662], ["Si", 0.1667, 0.1667, 0.1662], ["Si", 0.3333, 0.5, 0.1662], ["Si", 0.5, 0.8333, 0.1662], ["Si", 0.5, 0.3333, 0.1662], ["Si", 0.6667, 0.6667, 0.1662], ["Si", 0.8333, 0.0, 0.1662], ["Si", 0.6667, 0.1667, 0.1662], ["Si", 0.8333, 0.5, 0.1662], ["Si", 0.0, 0.8333, 0.1662], ["Si", 0.0, 0.3333, 0.1662], ["C", 1.0, 0.5, 0.18], ["C", 0.1667, 0.8333, 0.18], ["C", 0.0, 0.0, 0.18], ["C", 0.1667, 0.3333, 0.18], ["C", 0.3333, 0.6667, 0.18], ["C", 0.3333, 0.1667, 0.18], ["C", 0.5, 0.5, 0.18], ["C", 0.6667, 0.8333, 0.18], ["C", 0.5, 1.0, 0.18], ["C", 0.6667, 0.3333, 0.18], ["C", 0.8333, 0.6667, 0.18], ["C", 0.8333, 0.1667, 0.18], ["Si", 1.0, 0.5, 0.2216], ["Si", 0.1667, 0.8333, 0.2216], ["Si", 0.0, 0.0, 0.2216], ["Si", 0.1667, 0.3333, 0.2216], ["Si", 0.3333, 0.6667, 0.2216], ["Si", 0.3333, 0.1667, 0.2216], ["Si", 0.5, 0.5, 0.2216], ["Si", 0.6667, 0.8333, 0.2216], ["Si", 0.5, 1.0, 0.2216], ["Si", 0.6667, 0.3333, 0.2216], ["Si", 0.8333, 0.6667, 0.2216], ["Si", 0.8333, 0.1667, 0.2216], ["C", 0.1667, 0.6667, 0.2355], ["C", 0.3333, 0.0, 0.2355], ["C", 0.1667, 0.1667, 0.2355], ["C", 0.3333, 0.5, 0.2355], ["C", 0.5, 0.8333, 0.2355], ["C", 0.5, 0.3333, 0.2355], ["C", 0.6667, 0.6667, 0.2355], ["C", 0.8333, 0.0, 0.2355], ["C", 0.6667, 0.1667, 0.2355], ["C", 0.8333, 0.5, 0.2355], ["C", 0.0, 0.8333, 0.2355], ["C", 0.0, 0.3333, 0.2355], ["H", 0.1667, 0.6667, 0.2591], ["H", 0.3333, 0.0, 0.2591], ["H", 0.1667, 0.1667, 0.2591], ["H", 0.3333, 0.5, 0.2591], ["H", 0.5, 0.8333, 0.2591], ["H", 0.5, 0.3333, 0.2591], ["H", 0.6667, 0.6667, 0.2591], ["H", 0.8333, 0.0, 0.2591], ["H", 0.6667, 0.1667, 0.2591], ["H", 0.8333, 0.5, 0.2591], ["H", 0.0, 0.8333, 0.2591], ["H", 0.0, 0.3333, 0.2591], ["Be", 0.459, 0.7377, 0.8547], ["Be", 0.7381, 0.1549, 0.7583], ["O", 0.3886, 0.8593, 0.915], ["O", 0.3283, 0.2021, 0.9664], ["Be", 0.364, 0.955, 0.9386], ["O", 0.0332, 0.009, 0.9655], ["Be", 0.823, 0.1989, 0.9034], ["O", 0.3175, 0.4113, 0.8083], ["O", 0.4375, 0.3509, 0.918], ["Be", 0.337, 0.0419, 0.7007], ["O", 0.0251, 0.5165, 0.9631], ["Be", 0.7042, 0.04, 0.8539], ["O", 0.2681, 0.7835, 0.7732], ["O", 0.0355, 0.2191, 0.8167], ["O", 0.0455, 0.3982, 0.6872], ["O", 0.6432, 0.3346, 0.6405], ["Be", 0.6355, 0.943, 0.7183], ["O", 0.577, 0.4444, 0.8233], ["O", 0.4611, 0.0328, 0.8703], ["Be", 0.3901, 0.8979, 0.7519], ["O", 0.1434, 0.615, 0.9159], ["Be", 0.3893, 0.3071, 0.7218], ["O", 0.8207, 0.0639, 0.7734], ["O", 0.5388, 0.5121, 0.6398], ["Sr", 0.0454, 0.1606, 0.8718], ["Be", 0.4598, 0.2331, 0.663], ["Be", 0.6302, 0.7105, 0.7343], ["Be", 0.2937, 0.8325, 0.8067], ["O", 0.257, 0.3225, 0.7262], ["Be", 0.46, 0.4953, 0.8235], ["O", 0.3364, 0.0651, 0.919], ["O", 0.154, 0.3456, 0.6391], ["Be", 0.6692, 0.6025, 0.8343], ["Be", 0.9779, 0.3926, 0.7578], ["O", 0.6354, 0.0644, 0.8244], ["Be", 0.9689, 0.1811, 0.7857], ["O", 0.4862, 0.2887, 0.745], ["Be", 0.1727, 0.9824, 0.6528], ["O", 0.2873, 0.1542, 0.8725], ["Sr", 0.2925, 0.1725, 0.8206], ["O", 0.0643, 0.9201, 0.8306], ["Be", 0.8457, 0.0277, 0.7388], ["O", 0.7835, 0.8391, 0.906], ["O", 0.1765, 0.8529, 0.8813], ["O", 0.2467, 0.4301, 0.9054], ["O", 0.0556, 0.6644, 0.6907], ["Sr", 0.6467, 0.8461, 0.7993], ["Be", 0.6881, 0.5007, 0.6506], ["O", 0.8302, 0.4633, 0.9192], ["O", 0.7386, 0.8702, 0.7236], ["Be", 0.4679, 0.6386, 0.9529], ["Be", 0.1197, 0.3102, 0.9275], ["Be", 0.1113, 0.5619, 0.7044], ["O", 0.48, 0.497, 0.9665], ["Be", 0.5221, 0.9622, 0.8955], ["Be", 0.1831, 0.6553, 0.9507], ["O", 0.3265, 0.1485, 0.6398], ["Sr", 0.7836, 0.3185, 0.6869], ["Be", 0.1604, 0.1605, 0.9542], ["Be", 0.0681, 0.6716, 0.6575], ["O", 0.439, 0.3304, 0.6882], ["Be", 0.2178, 0.6464, 0.8384], ["O", 0.5559, 0.6025, 0.7086], ["Be", 0.4707, 0.1413, 0.7479], ["O", 0.3424, 0.998, 0.7334], ["O", 0.747, 0.1094, 0.7242], ["O", 0.5081, 0.9786, 0.6374], ["O", 0.3265, 0.6497, 0.9644], ["Be", 0.6547, 0.0826, 0.9482], ["Sr", 0.5937, 0.277, 0.8971], ["O", 0.5929, 0.8878, 0.8717], ["O", 0.6374, 0.3576, 0.9633], ["Sr", 0.6962, 0.4918, 0.7729], ["O", 0.9734, 0.31, 0.9163], ["O", 0.3838, 0.0085, 0.8124], ["Be", 0.1126, 0.2322, 0.741], ["O", 0.0659, 0.5449, 0.7451], ["O", 0.6534, 0.8344, 0.6383], ["O", 0.4028, 0.7956, 0.8263], ["O", 0.6318, 0.7938, 0.962], ["O", 0.5438, 0.6455, 0.8406], ["O", 0.9852, 0.7039, 0.7776], ["O", 0.2824, 0.6364, 0.7074], ["Be", 0.9979, 0.7502, 0.8103], ["Sr", 0.3218, 0.5479, 0.7561], ["Be", 0.7757, 0.4944, 0.9478], ["O", 0.1561, 0.8281, 0.6396], ["O", 0.025, 0.9906, 0.6411], ["Be", 0.5759, 0.4808, 0.6956], ["O", 0.1504, 0.3063, 0.9635], ["O", 0.1417, 0.1647, 0.9198], ["O", 0.8308, 0.6476, 0.9623], ["O", 0.8185, 0.181, 0.869], ["O", 0.869, 0.2195, 0.6419], ["O", 0.191, 0.0032, 0.6871], ["O", 0.4902, 0.8469, 0.738], ["Be", 0.4634, 0.9724, 0.8396], ["Be", 0.9732, 0.4587, 0.9271], ["Be", 0.4638, 0.3487, 0.9527], ["O", 0.8234, 0.3218, 0.7704], ["O", 0.8276, 0.6454, 0.6374], ["Be", 0.6593, 0.7657, 0.928], ["O", 0.823, 0.9316, 0.849], ["Sr", 0.775, 0.7756, 0.6738], ["O", 0.0637, 0.3089, 0.7635], ["Sr", 0.8741, 0.3355, 0.8263], ["Be", 0.9026, 0.859, 0.8371], ["O", 0.6019, 0.655, 0.7659], ["Sr", 0.3428, 0.5064, 0.6733], ["Be", 0.1342, 0.8473, 0.8496], ["O", 0.7962, 0.1462, 0.9644], ["O", 0.1299, 0.4967, 0.8237], ["O", 0.1411, 0.742, 0.827], ["Sr", 0.063, 0.8444, 0.7278], ["Be", 0.4062, 0.4762, 0.9124], ["Sr", 0.0817, 0.17, 0.6809], ["O", 0.0198, 0.5192, 0.6388], ["Be", 0.7283, 0.8641, 0.8775], ["Be", 0.5071, 0.0059, 0.6696], ["Be", 0.2951, 0.1877, 0.9085], ["Be", 0.1027, 0.6663, 0.7679], ["Be", 0.4134, 0.778, 0.7085], ["O", 0.3639, 0.6912, 0.6388], ["O", 0.5081, 0.6372, 0.9195], ["Sr", 0.0081, 0.843, 0.9271], ["Be", 0.5105, 0.8309, 0.6487], ["O", 0.2928, 0.6617, 0.8707], ["O", 0.6618, 0.0975, 0.9145], ["O", 0.5615, 0.092, 0.7673], ["O", 0.7212, 0.5147, 0.685], ["O", 0.4828, 0.1192, 0.6832], ["Be", 0.1648, 0.381, 0.8148], ["O", 0.0085, 0.0754, 0.7319], ["O", 0.8304, 0.6978, 0.8264], ["O", 0.1963, 0.8184, 0.9616], ["Be", 0.2286, 0.5565, 0.8977], ["Be", 0.5388, 0.0726, 0.8], ["Be", 0.0255, 0.3768, 0.6524], ["O", 0.5002, 0.0157, 0.9631], ["Be", 0.3139, 0.0222, 0.8848], ["Be", 0.2511, 0.7645, 0.8958], ["O", 0.5245, 0.8827, 0.6847]]}, "definitions": "The barrier for holes is the channel's valence edge less the insulator's, and that for electrons is the insulator's conduction edge less the channel's. By our own rule, the glass's valence edge passes over one filled level for every 20 anions, which in oxides usually puts it 0.2 to 0.7 eV under the highest, and with nitrogen can put it further. Its conduction edge passes over up to as many empty levels that are spread over fewer than ten atoms.", "run_times": ["r²SCAN and HSE06 on the channel's crystal (8 atoms): 8 s on 16 vCPUs (Intel Xeon).", "melt, quench and vibrations of the glass with PET-MAD, 6 runs (140 atoms): 1,829 to 1,855 s each on 4 vCPUs (Intel Xeon).", "r²SCAN relaxation of the glass in the DFT code, 6 runs (140 atoms): 88 to 543 s each on 16 vCPUs (AMD EPYC, Intel Xeon).", "levels of the glass in the DFT code, once with HSE06 and twice with dielectric-dependent PBE0, 6 runs (140 atoms): 239 to 446 s each on 16 vCPUs (AMD EPYC, Intel Xeon).", "melt and quench of the insulator on the channel with PET-MAD, 10 runs (310 atoms): 665 to 1,106 s each on 16 vCPUs (AMD EPYC, Intel Xeon).", "r²SCAN relaxation of the stack in the DFT code, 10 runs (406 atoms): 193 to 436 s each on 16 vCPUs (AMD EPYC, Intel Xeon)."]}